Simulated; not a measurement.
{"formula": "Mg2TiZn3", "space_group": "P4/mmm", "property": "plasma frequency and Fermi velocity", "method": {"name": "r²SCAN", "program": "The DFT code and BoltzTraP2 26.3.1", "known_error": "In our tests on 28 metals, its plasma frequencies missed the measured ones by 13% in the median and were mostly too high, most of all in the magnets Fe and FeSn, at 1.7 and 2.6 times the measured."}, "notes": ["BoltzTraP2 interpolated the bands from 207 irreducible k-points. The sums over the Fermi surface are at 300 K, without spin–orbit coupling. The plasma frequency is Drude's, unscreened. All electrons are taken to have one mean free path λ, which isn't calculated. Correlations that make electrons heavier are left out."], "values": {"plasma_frequency_eV": 4.32, "rms_fermi_velocity_1e5_m_per_s": 5.38, "resistivity_times_mean_free_path_1e-16_ohm_m2": 15.3, "lowest_plasma_frequency_eV": 3.46, "highest_plasma_frequency_eV": 4.69, "resistivity_times_mean_free_path_along_best_axis_1e-16_ohm_m2": 13.3, "resistivity_times_mean_free_path_along_worst_axis_1e-16_ohm_m2": 21.8}, "structure": {"cell": {"a": 3.103, "c": 10.273}, "sites": [["Mg", "2g", 0, 0, 0.3268], ["Ti", "1a", 0, 0, 0], ["Zn", "1d", 0.5, 0.5, 0.5], ["Zn", "2h", 0.5, 0.5, 0.1553]], "relaxed_in": "r²SCAN", "starting_structure": "a calculated one from the Alexandria database"}, "ground_state": {"method": "r²SCAN", "program": "dft", "energy_above_hull_meV_per_atom": 59, "magnetic_order": "none"}, "notes_on_the_results": {"notes": ["The plasma frequency is 4.69 eV in the ab plane and 3.46 along c, with a root mean square of 4.32. On their own k-mesh, these sums have 0.41 states per eV and atom at the Fermi level.", "The resistivity times λ is 13.3 × 10⁻¹⁶ Ω m² in the ab plane and 21.8 along c, with a harmonic mean of 15.3."]}, "run_times": {"this_property": ["r²SCAN single point with band energies, 3 runs (6 atoms, 486 k-points): from 11 s (bands at 84 k-points) to 20 s (bands at 320 k-points) on 4 vCPUs (AMD EPYC), summing to 44 s.", "BoltzTraP2, band interpolation and Boltzmann transport, 2 runs (6 atoms, 5 bands): 11 s (84 irreducible k-points) and 11 s (207 irreducible k-points) on 4 vCPUs (AMD EPYC).", "Together these used 4.4 vCPU-minutes."]}}